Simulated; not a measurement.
{"formula": "Cr2Ti3Nb(PO4)6", "space_group": "P1", "property": "relaxed structure and formation energy", "method": {"name": "r²SCAN+U (U = 1 eV on Cr and 1.4 eV on Ti)", "program": "dft", "known_error": "On oxides and halides with a U in our tests, it missed measured formation enthalpies by 0.03 eV per atom and volumes by 1% on average. Its competing phases and elements may have used any of our builds. Put on one zero, their energies agreed within 0.13 meV per atom in nine of ten, but about one magnetic run in fifty ended in another state."}, "notes": ["A learned potential took the relaxation's first steps, and DFT finished it. No distortion of lower symmetry was looked for, except any that an order of spins or orbitals brings, so the crystal may be unstable against one.", "The hull is built from a list of measured and predicted phases of these elements, in the same method. Most of those were relaxed by a learned potential and then loosely by DFT, which in a few left the potential's cell as it was.", "The energies of the metals with a U, and of O₂, F₂ and Cl₂, each have a shift that is fitted to measured formation enthalpies.", "A label such as Cr1 counts that element's sites, in the structure's order.", "Its gap is called direct or indirect in the zone of the magnetic cell, which is twice as large as the crystal's primitive cell and folds its bands.", "In our tests on oxides, the gap in r²SCAN with a U missed measured ones by 0.5 eV on average, and was about as often too wide as too narrow.", "r²SCAN+U can choose the wrong magnetic order, or give one to a crystal that really has none.", "With a U, an order of the d orbitals can distort a crystal far more than it really does."], "caution": "Some of these results are doubtful; see the notes after them.", "values": {"formation_energy_eV_per_atom": -2.666, "energy_above_hull_meV_per_atom": 46, "band_gap_eV": 0.66, "gap_is_direct": true, "least_direct_gap_eV": 0.66, "density_g_per_cm3": 3.3, "volume_Å3_per_atom": 12.71, "magnetic_order": "antiferromagnetic", "kind_of_order_is_decided_in_this_method": false, "net_moment_μB_per_formula_unit": 0.0, "dimensions_of_bonding": 3, "is_polar": true, "nearest_neighbours_Å": {"P–O": 1.5, "Nb–O": 1.92, "Ti–O": 1.96, "Cr–O": 2.1}, "neighbours": {"Cr1": "6 O (4 at 2.11 to 2.15 and 2 at 2.42 Å)", "Cr2": "6 O at 2.10 to 2.56 Å", "Ti1 and Ti2": "6 O at 1.96 to 2.17 Å [TiO₆ octahedron, uneven bonds, angles 75 to 101°]", "Ti3": "6 O at 1.97 to 2.13 Å [TiO₆ octahedron, angles 76 to 100°]", "Nb": "6 O at 1.92 to 2.10 Å [NbO₆ octahedron, angles 75 to 97°]", "P1, P2, P3, P4, P5 and P6": "4 O at 1.50 to 1.60 Å", "O1, O4, O5, O8, O9, O13, O16, O20 and O24": "1 P at 1.50 to 1.52 Å and 1 Ti at 1.96 to 2.02 Å (P–O–Ti 149 to 155°)", "O2, O6, O7, O11, O18 and O23": "1 P at 1.52 to 1.55 Å, 1 Cr at 2.11 to 2.36 Å and 1 Ti at 2.02 to 2.17 Å", "O3 and O22": "1 P at 1.52 to 1.53 Å, 1 Ti at 1.99 to 2.02 Å (P–O–Ti 134 to 138°) and 1 Cr at 2.42 Å", "O10 and O19": "1 P at 1.59 to 1.60 Å, 1 Nb at 2.06 to 2.10 Å and 1 Cr at 2.15 to 2.18 Å", "O12, O17 and O21": "1 P at 1.57 Å and 1 Nb at 1.92 Å (P–O–Nb 157 to 159°)", "O14": "1 P at 1.57 Å, 1 Nb at 1.97 Å (P–O–Nb 141°) and 1 Cr at 2.56 Å", "O15": "1 P at 1.54 Å, 1 Cr at 2.10 Å and 1 Ti at 2.11 Å"}, "shortest_distances_of_other_pairs_Å": {"Cr–Ti": 2.95, "Cr–Nb": 3.1}, "lowest_mixture_of_other_formulas": [{"formula": "TiPO4", "space_group": "Cmcm", "share_of_atoms": 0.5, "formation_energy_eV_per_atom": -2.883, "structure_is_from": "the Materials Project"}, {"formula": "CrPO4", "space_group": "Imma", "share_of_atoms": 0.333, "formation_energy_eV_per_atom": -2.47, "structure_is_from": "the Materials Project"}, {"formula": "NbO(PO4)", "space_group": "P2_1/c", "share_of_atoms": 0.156, "formation_energy_eV_per_atom": -2.8, "structure_is_from": "the Materials Project"}, {"formula": "NbP", "space_group": "I4_1md", "share_of_atoms": 0.011, "formation_energy_eV_per_atom": -1.107, "structure_is_from": "the Materials Project"}], "energy_above_that_mixture_meV_per_atom": 46}, "structure": {"cell": {"a": 8.477, "b": 8.494, "c": 8.724, "alpha": 118.39, "beta": 91.78, "gamma": 118.54}, "sites": [["Cr", "1a", 0, 0, 0], ["Cr", "1a", 0.4984, 0.0053, 0.509], ["Ti", "1a", 0.1442, 0.7123, 0.8586], ["Ti", "1a", 0.3556, 0.2862, 0.6426], ["Ti", "1a", 0.8619, 0.2856, 0.1423], ["Nb", "1a", 0.646, 0.7093, 0.3548], ["P", "1a", 0.0518, 0.7917, 0.2478], ["P", "1a", 0.2551, 0.5136, 0.4646], ["P", "1a", 0.4501, 0.2036, 0.961], ["P", "1a", 0.5522, 0.7884, 0.0328], ["P", "1a", 0.7532, 0.4785, 0.5363], ["P", "1a", 0.956, 0.2035, 0.7486], ["O", "1a", 0.0083, 0.5714, 0.1792], ["O", "1a", 0.0518, 0.8313, 0.0933], ["O", "1a", 0.0988, 0.3441, 0.2753], ["O", "1a", 0.1056, 0.1733, 0.6762], ["O", "1a", 0.2026, 0.6363, 0.6206], ["O", "1a", 0.2422, 0.9646, 0.4089], ["O", "1a", 0.2558, 0.0399, 0.9535], ["O", "1a", 0.3311, 0.401, 0.5011], ["O", "1a", 0.3943, 0.8203, 0.0081], ["O", "1a", 0.4168, 0.6912, 0.4395], ["O", "1a", 0.4338, 0.1821, 0.777], ["O", "1a", 0.5026, 0.4307, 0.1236], ["O", "1a", 0.5093, 0.5723, 0.883], ["O", "1a", 0.5784, 0.8166, 0.2248], ["O", "1a", 0.5911, 0.3071, 0.5561], ["O", "1a", 0.6077, 0.1793, 0.0034], ["O", "1a", 0.6831, 0.5949, 0.486], ["O", "1a", 0.7483, 0.9655, 0.0531], ["O", "1a", 0.7562, 0.0226, 0.5861], ["O", "1a", 0.8125, 0.367, 0.3814], ["O", "1a", 0.8896, 0.807, 0.3205], ["O", "1a", 0.9093, 0.6606, 0.7232], ["O", "1a", 0.9428, 0.1655, 0.9059], ["O", "1a", 0.9866, 0.4167, 0.8071]], "relaxed_in": "r²SCAN+U (U = 1 eV on Cr and 1.4 eV on Ti)", "before_relaxation": {"source": "a calculated one from the Materials Project", "space_group": "R3", "cell": {"a": 8.72, "c": 21.669}, "sites": [["Cr", "3a", 0, 0, 0], ["Cr", "3a", 0, 0, 0.4974], ["Ti", "3a", 0, 0, 0.1422], ["Ti", "3a", 0, 0, 0.3529], ["Ti", "3a", 0, 0, 0.6423], ["Nb", "3a", 0, 0, 0.8534], ["P", "9b", 0.0045, 0.7134, 0.2477], ["P", "9b", 0.0386, 0.3718, 0.4126], ["O", "9b", 0.0057, 0.1933, 0.6888], ["O", "9b", 0.0064, 0.8138, 0.1889], ["O", "9b", 0.0211, 0.1862, 0.4147], ["O", "9b", 0.023, 0.8313, 0.9165], ["O", "9b", 0.1401, 0.4675, 0.4724], ["O", "9b", 0.1466, 0.67, 0.9728], ["O", "9b", 0.1681, 0.4802, 0.7455], ["O", "9b", 0.1696, 0.6913, 0.246]]}}, "notes_on_the_results": {"notes": ["The crystal's relaxation began in space group R3 with 36 atoms in the primitive cell, and didn't keep that symmetry.", "Through its 6 O, Cr1 shares faces with 2 Ti, and corners with 6 P. Through its 6 O, Cr2 shares faces with 1 Ti and 1 Nb, and corners with 6 P. Through its 6 O, each Ti shares a face with 1 Cr, and corners with 6 P. Through its 6 O, Nb shares a face with 1 Cr, and corners with 6 P. Through its 4 O, each P shares corners with 2 Cr, 3 Ti and 1 Nb.", "The formation energy is relative to Cr's fitted energy, Ti's fitted energy, bcc Nb, black P (measured enthalpies usually start from red P or else from white P, which lies higher) and O₂'s fitted energy.", "No other structure of this formula was found to lie lower.", "The magnetic order is undecided, since the lowest states are too close to rank with confidence.", "The gap depends on the order: in r²SCAN+U and on the same k-points, another state, with a net moment of 1.0 μB per formula unit, has a gap that is 0.06 eV wider.", "Occupations of the d shells' natural orbitals, out of 1 for each spin, with U = 1 eV on Cr and 1.4 eV on Ti: Cr2, majority 0.99, 0.98 × 2, 0.96, 0.19 and minority 0.13, 0.07, 0.05, 0.03, 0.02; Cr1, majority 0.99, 0.98 × 2, 0.97, 0.18 and minority 0.13, 0.07, 0.05, 0.03, 0.02; Ti2, majority 0.97, 0.21, 0.19, 0.11, 0.10 and minority 0.20, 0.18, 0.10, 0.09, 0.07; Ti1, majority 0.98, 0.21, 0.18, 0.11, 0.10 and minority 0.20, 0.17, 0.09 × 2, 0.06. Other sites are left out.", "The electrons with a U may settle in several states, and this is the lowest that a search found in this cell. The orbitals with a U have less symmetry than the starting structure, and the atoms were free to follow."]}, "run_times": {"relaxation_and_ground_state": ["The learned potential PET-OMat, first guess at the structure, which DFT may not use (36 atoms): 21 s on 4 vCPUs (AMD EPYC).", "r²SCAN+U single point (36 atoms, 3×3×3 k-mesh, spin-polarised): 4.1 min on 16 vCPUs (AMD EPYC).", "r²SCAN+U search for the lowest filling of the orbitals, 2 runs (36 atoms, spin-polarised, light settings): 6.6 min (8 k-points) and 24 min (9 k-points) on 4 vCPUs (AMD EPYC).", "r²SCAN+U search for the lowest filling of the orbitals (72 atoms, 4 k-points, spin-polarised, light settings): 37 s on 16 vCPUs (AMD EPYC).", "r²SCAN+U single point, 53 runs (spin-polarised): from 29 s (36 atoms, 3×3×3 k-mesh, light settings) to 5.7 min (72 atoms, 72 k-points) on 16 vCPUs, summing to 75 min.", "r²SCAN+U relaxation, 5 runs (spin-polarised): from 2.1 min (36 atoms, 48 k-points, 7 steps) to 7.2 min (36 atoms, 98 k-points, 11 steps) on 16 vCPUs (AMD EPYC), summing to 24 min.", "r²SCAN+U single point with band energies, 2 runs (72 atoms, 72 k-points, spin-polarised): 5.0 min (bands at 29 k-points) and 5.3 min (bands at 108 k-points) on 16 vCPUs (AMD EPYC).", "Together these used 33 vCPU-hours."]}}